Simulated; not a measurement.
{"formula": "K3SmDy2S6", "space_group": "C2/m", "property": "effective masses", "method": {"name": "r²SCAN+rVV10 without spin–orbit coupling or phonons, as the bare bands' conductivity masses, averaged over each edge's carriers at 300 K", "program": "Our DFT code and BoltzTraP2 26.3.1", "known_error": "We have no test with 4f electrons in the core, and in our tests against HSE06 with spin–orbit coupling, r²SCAN's mean masses were 8% off for the electrons of 12 semiconductors and 13% off for the holes of nine, which were mostly too light."}, "notes": ["A carrier's mass is the harmonic mean over directions.", "The distance to the next band is the least at one k-point, among the states within 0.1 eV of the edge.", "Real 4f levels, which are left out, can lie within the gap, and then take the place of a band edge.", "Coordinates of k are in the reciprocal axes of the conventional cell.", "The remaining notes are on the crystal's structure and ground state.", "Sm and Dy are calculated as trivalent, with their 4f electrons held in the core, so those moments and levels are left out. Their PAW files are pslibrary's, regenerated with an added f projector that was set by agreement with VASP.", "Sm's empty 4f level may really lie below the conduction band, and narrow the gap.", "The gap in r²SCAN+rVV10 is usually too narrow, unless a real 4f level lies inside it."], "structure": {"cell": {"a": 7.01, "b": 12.143, "c": 7.638, "beta": 107.83}, "sites": [["K", "2a", 0, 0, 0], ["K", "4g", 0, 0.3342, 0], ["Sm", "2d", 0, 0.5, 0.5], ["Dy", "4h", 0, 0.1668, 0.5], ["S", "4i", 0.2297, 0, 0.7054], ["S", "8j", 0.238, 0.3306, 0.7056]], "relaxed_in": "r²SCAN+rVV10", "starting_structure": "a calculated one from the Alexandria database"}, "values": {"electron_mass_mₑ": 0.55, "electron_masses_by_direction_mₑ": {"along b": 0.49, "along a": 0.49, "normal to the ab plane": 0.72}, "electron_density_of_states_mass_mₑ": 1.4, "effective_density_of_conduction_states_at_300_K_per_cm3": 4.1e+19, "conduction_bottom_at": "zone-boundary point k = (0, 1, 0)", "distance_to_the_next_conduction_band_eV": 0.47, "hole_mass_mₑ": 0.89, "hole_masses_by_direction_mₑ": {"along b": 0.65, "along a": 0.65, "normal to the ab plane": 3.6}, "hole_density_of_states_mass_mₑ": 1.6, "effective_density_of_valence_states_at_300_K_per_cm3": 5.3e+19, "valence_top_at": "Γ", "distance_to_the_next_valence_band_eV": 0.0}, "ground_state": {"method": "r²SCAN+rVV10", "program": "our DFT code", "energy_above_hull_meV_per_atom": 1, "magnetic_order_without_4f_moments": "none"}, "notes_on_the_results": {"notes": ["Two bands meet at the valence top, to within 5 meV."]}, "run_times": {"this_property": ["Our DFT code, r²SCAN+rVV10 single point with band energies, 6 runs (12 atoms, 40 k-points): from 9 s (bands at 55 k-points) to 29 s (bands at 293 k-points) on 16 vCPUs (Intel Xeon), summing to 1.9 min.", "BoltzTraP2, band interpolation and Boltzmann transport (12 atoms, 6 bands, 731 irreducible k-points): 31 s on 4 vCPUs (AMD EPYC).", "Together these used 33 vCPU-minutes."]}}